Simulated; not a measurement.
{"formula": "C9H5CrNO4", "space_group": "P2_1/c", "property": "orbital make-up of the electronic states", "method": {"name": "r²SCAN+rVV10, with Löwdin's projections of the states", "program": "our DFT code", "known_error": "In our tests on 61 crystals, our DFT code and VASP agreed within 0.05 eV on a centre and 1 point on a share nine times in ten, but another choice of orbitals often changes a share by 10 to 60% of itself, and typically moves a centre by 0.1 eV, or by 0.3 for an early metal's d and 0.7 for a metal's p."}, "notes": ["Our DFT code projects the states on free atoms' orbitals, made orthogonal by Löwdin's method, and our own script averages over energy, so counts and shares are approximate.", "A shell's centre is the mean energy of the middle 80% of its filled states, over all its element's atoms, and its marks are the means around their 10% and 90% points. Its count includes its share of the bonds, so a formally empty shell has one too.", "Energies are from the valence-band top, and states are counted down to −12 eV. A shell may have gaps between its marks, so its centre is a mean and needn't be a level. Weight in a distant band can pull a mark far out, and the centre too.", "The shares of the highest filled and the lowest empty state are means over any states that are degenerate with them. Those within 0.3 eV can differ, since a flatter band nearby can outweigh that state.", "The rest of the states lies in shells that aren't named, such as most elements' outer s, or in no orbital, as between the atoms. Most metals' empty p shells aren't projected on, so their neighbours' counts and shares take in part of that weight."], "caution": "Some of these results are doubtful; see the notes after them.", "values": {"filled_shells": {"N 2p": {"electrons_per_atom": 3.5, "centre_eV": -5.46, "lower_mark_eV": -10.5, "upper_mark_eV": -2.9}, "H 1s": {"electrons_per_atom": 0.7, "centre_eV": -6.65, "lower_mark_eV": -10.4, "upper_mark_eV": -3.6}, "Cr 3d": {"electrons_per_atom": 5.1, "centre_eV": -1.8, "lower_mark_eV": -6.4, "upper_mark_eV": -0.1}, "C 2p": {"electrons_per_atom": 2.5, "centre_eV": -5.77, "lower_mark_eV": -9.3, "upper_mark_eV": -2.1}, "O 2p": {"electrons_per_atom": 4.5, "centre_eV": -5.99, "lower_mark_eV": -8.9, "upper_mark_eV": -2.2}}, "shares_within_0.3_eV_of_the_valence_band_top_percent": {"Cr 3d": 62, "O 2p": 21, "C 2p": 14, "H 1s": 1, "the rest": 2}, "shares_within_0.3_eV_of_the_conduction_band_bottom_percent": {"C 2p": 53, "Cr 3d": 15, "O 2p": 15, "N 2p": 11, "the rest": 6}, "shares_of_the_highest_filled_state_percent": {"Cr 3d": 66, "O 2p": 19, "C 2p": 13, "H 1s": 1, "the rest": 1}, "shares_of_the_lowest_empty_state_percent": {"C 2p": 53, "Cr 3d": 16, "O 2p": 14, "N 2p": 10, "the rest": 6}}, "structure": {"cell": {"a": 8.034, "b": 8.649, "c": 12.199, "beta": 91.98}, "sites": [["N", "4e", 0.229, 0.0442, 0.4038], ["H", "4e", 0.0557, 0.6007, 0.828], ["H", "4e", 0.1303, 0.6673, 0.5582], ["H", "4e", 0.1807, 0.5813, 0.1518], ["H", "4e", 0.1619, 0.1018, 1.0066], ["H", "4e", 0.4654, 0.1627, 0.9863], ["Cr", "4e", 0.4415, 0.5935, 0.8856], ["C", "4e", 0.0283, 0.7469, 0.5693], ["C", "4e", 0.0574, 0.6123, 0.1215], ["C", "4e", 0.074, 0.0108, 0.367], ["C", "4e", 0.1318, 0.2107, 0.9672], ["C", "4e", 0.2584, 0.1826, 0.4509], ["C", "4e", 0.3331, 0.7257, 0.3613], ["C", "4e", 0.3653, 0.1656, 0.6706], ["C", "4e", 0.3974, 0.5524, 0.7389], ["C", "4e", 0.4325, 0.2154, 0.48], ["O", "4e", 0.2458, 0.211, 0.7103], ["O", "4e", 0.2647, 0.6081, 0.3498], ["O", "4e", 0.3665, 0.5343, 0.6466], ["O", "4e", 0.4533, 0.6182, 0.0543]], "relaxed_in": "r²SCAN+rVV10", "starting_structure": "a measured one from the Crystallography Open Database"}, "ground_state": {"method": "r²SCAN+rVV10", "program": "our DFT code", "energy_above_hull_meV_per_atom": 393, "magnetic_order": "none"}, "notes_on_the_results": {"notes": ["What a shell has below the lowest energy that is counted, as in the 2s bands of N, O and F, is left out, so its count can be short. That limit may run through a band here, so the marks and centres of N 2p and H 1s may depend on it.", "The remaining notes are on the crystal's structure and ground state.", "Its volume ends 8% smaller than in the measured structure from which it began. The calculation leaves out thermal and zero-point expansion.", "In our tests on crystals of molecules, so narrow a gap in r²SCAN+rVV10 was typically 25 to 40% narrower than HSE06's."]}, "run_times": {"this_property": ["Our DFT code, r²SCAN+rVV10 single point with density of states (80 atoms, 3×3×3 k-mesh, 245-point k-mesh for the density of states): 4.2 min on 16 vCPUs (Intel Xeon)."]}}